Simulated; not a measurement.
{"compound": "Ti(C13H21)(C7H7)", "formula": "C20H28Ti", "g_per_mol": 316.3, "ligands_with_charges_guessed_from_their_bond_lengths": {"C13H21": "CC(C)(C)c1cc[c-](C(C)(C)C)c1, bound by 5 C in the start", "C7H7": "C1=CC=C[CH-]C=C1, bound by 7 C in the start"}, "crystal": "This packing is hypothetical. The start is the measured structure of Zr(C13H21)(C7H7) (at 100 K, Glöckner et al., 2012, doi:10.1039/c2dt12132h; COD 7019076), with its Zr replaced by Ti. A real crystal of the compound, if there is one, may pack or join in another way, which would probably make it less volatile. As it's used here, it's in P2_1/c and is made of molecules, with 4 C20H28Ti in a primitive cell.", "method": "Plane-wave PAW DFT in VASP 6.6.1, at 520 eV, without spin–orbit coupling. rev-vdW-DF2 relaxed the crystal, with its cell and in its starting symmetry unless a mode at Γ proved clearly unstable, and the free molecule. r²SCAN-D4, r²SCAN+rVV10 and, in all but the dearest crystals, PBE0-D4 are single points on those structures. The compound is taken to stay this crystal and to evaporate whole: melting, other crystal forms, the loss of a ligand and decomposition weren't calculated, so a value doesn't show that it can be sublimed. Each molecule is in a cube that keeps it over 9 Å from its images, with a dipole correction. The crystal's k-mesh is 2×2×2 for its energies, in a primitive cell of 9.8×12.1×13.9 Å, and repeats over at least 10.5 Å for its relaxation. PBE0's exact exchange is cut off at 7 Å in both phases. No larger or smaller molecule was tried in the vapour. Its vibrations weren't calculated, so it has no vapour pressure, and the crystal's stability is untested.", "known_errors": ["In a check against measurements, rev-vdW-DF2 met our marks for enthalpies and temperatures, but missed our mark for changes between like compounds. They're mostly halides, carbonyls, cyclopentadienyls and β-diketonates, with no amide or alkoxide. Some vibrations, single points and gases' shapes were redone after its first scores.", "On 69 measured crystals the enthalpy's mean error was 13% in rev-vdW-DF2, 13% in r²SCAN-D4, 19% in r²SCAN+rVV10 and 11% in PBE0-D4, with biases of +8%, +3%, +17% and +3%. Part of that is the measurements', as two of one compound differ by 13% on average, in the 39 that have several. In rev-vdW-DF2 the change between 92 like pairs was off by 14 kJ/mol (81% of its mean size), with the right sign in 40 of the 53 changes of 10 kJ/mol or more.", "On 29, the kelvins at which a measured pressure is reached were off by 8%, 12%, 8% and 12%, in that order of methods, and the pressures by a mean 1.0, 1.6, 1.0 and 1.7 powers of ten. For the 16 metal-organics, hypothetical packings included, log10 of the calculated pressure over the measured one averaged +1.2, +1.9, +0.1 and +2.4, and 9 M(acac)3's entropies of sublimation were 12 to 20% too high, which r²SCAN+rVV10's high enthalpies offset.", "Hypothetical packings were off by 24% in 25 enthalpies and 15% in 6 temperatures, in rev-vdW-DF2. The worst temperature, ZrBr4's, was off by -44%.", "A second DFT program, our DFT code, repeated 44 early crystals' static energies on the same structures. It differed by a mean 1.5% in r²SCAN+rVV10, but was always lower in rev-vdW-DF2: by 4 to 7% for compounds with carbon, and by up to 18% for halides.", "In small crystals, 680 eV (six tested) or finer grids (five) moved the static energies by 0.6% at most. Another 3 Å on the least vacuum and the mesh's least repeat (eleven) moved them by up to 0.3%, or 2% in SbI3. A larger cell for the vibrations moved six crystals' entropies by up to 1.6%, and their lowest optical modes by up to 7%, but in 39 whose first cell had forces of over 0.04 eV/Å it moved the entropy by up to 6%, and in 17 of those a low mode by 10 to 58%. ", "For a random 30 early molecules of over 35 atoms, a longer search of the gas's shapes, from another seed, gained at most 0.6 kJ/mol (0.3% of the static energy). "], "spin": {"net_unpaired_electrons": "0", "about": "The lowest that was found in r²SCAN, for the molecule relaxed in each of its lower spins. It's held in both phases, with the crystal's molecules parallel.", "others_in_kJ_per_mol_above_it": {"2": 99}}, "sublimation": [{"change": "Ti(C13H21)(C7H7), crystal → Ti(C13H21)(C7H7), gas", "static_energy_kJ_per_mol": {"rev-vdW-DF2": 123.6, "r²SCAN-D4": 105.9, "r²SCAN+rVV10": 127.0, "PBE0-D4": 99.7, "range": "27.3 kJ/mol, 24% of their mean size"}, "enthalpy_at_298_K_kJ_per_mol_guessed_as_2RT_less": {"rev-vdW-DF2": 118.7, "r²SCAN-D4": 100.9, "r²SCAN+rVV10": 122.0, "PBE0-D4": 94.7, "range": "27.3 kJ/mol, 25% of their mean size"}}], "parts_of_the_first_static_energy_kJ_per_mol": {"parting_the_rigid_molecules_in_rev-vdW-DF2": 125.5, "their_relaxing_in_the_gas_in_rev-vdW-DF2": -1.9, "the_D4_term_of_r²SCAN-D4": 73.1, "the_D4_term_of_PBE0-D4": 115.5}, "in_rev-vdW-DF2": {"mean_bonds_Å": {"relaxed_crystal": {"Ti–C": 2.268}, "gas": {"Ti–C": 2.267}}, "crystal": {"density_g_per_cm3": 1.267, "short_contacts_between_molecules_Å": {"C···H": 2.52, "H···H": 2.1, "C···C": 3.43}, "space_group": "P2_1/c", "hall_symbol": "-P 2ybc", "cell_Å_and_degrees": [13.933, 9.83, 12.133, 90.0, 93.429, 90.0], "fractional_sites": "Ti 0.3124 0.5839 0.1768; C 0.0668 0.6680 0.2961; C 0.9701 0.6048 0.1232; C 0.0753 0.8104 0.1260; C 0.2902 0.1893 0.2336; C 0.2092 0.1458 0.0464; C 0.3799 0.2266 0.0640; C 0.0667 0.6643 0.1695; C 0.2813 0.2381 0.1133; C 0.3949 0.5477 0.3368; C 0.4537 0.5121 0.2490; C 0.3365 0.6656 0.3473; C 0.4687 0.5851 0.1498; C 0.3222 0.7767 0.2723; C 0.4278 0.7115 0.1131; C 0.3623 0.7962 0.1676; C 0.1962 0.5918 0.0318; C 0.2549 0.4755 0.0163; C 0.1762 0.4449 0.1750; C 0.1464 0.5740 0.1301; C 0.2425 0.3825 0.1047; H 0.0595 0.5655 0.3315; H 0.0060 0.7299 0.3220; H 0.1340 0.7128 0.3319; H 0.9653 0.6043 0.0322; H 0.9099 0.6664 0.1507; H 0.9601 0.4995 0.1517; H 0.1436 0.8580 0.1557; H 0.0160 0.8727 0.1548; H 0.0704 0.8136 0.0351; H 0.3390 0.2557 0.2842; H 0.3202 0.0855 0.2379; H 0.2199 0.1872 0.2705; H 0.1372 0.1506 0.0793; H 0.2335 0.0389 0.0499; H 0.2027 0.1770 0.9590; H 0.4064 0.1210 0.0704; H 0.4336 0.2915 0.1088; H 0.3765 0.2563 0.9763; H 0.3872 0.4690 0.3991; H 0.4863 0.4112 0.2553; H 0.2900 0.6641 0.4167; H 0.5096 0.5306 0.0895; H 0.2670 0.8500 0.2925; H 0.4400 0.7401 0.0281; H 0.3332 0.8820 0.1190; H 0.1912 0.6804 0.9781; H 0.3024 0.4617 0.9489; H 0.1527 0.4013 0.2515"}, "gas": {"Ti(C13H21)(C7H7)": {"search": "The learned potential OrbMol-v2 relaxed 32 shaken starts, with any groups turned, and no other isomer tried. DFT relaxed the shape that it has in the crystal's start, and the potential's lowest. They ended within 0.3 kJ/mol. One ring was then turned halfway to its next atom and it was relaxed again, which gained under 0.3 kJ/mol, if anything.", "ligand_atoms_at_bonding_distance": "Ti has 12 C", "dipole_D": 2.15, "structure_Å": "Ti 0.844 0.169 0.144; C -0.637 -1.348 -3.164; C -2.168 -2.904 -1.936; C 0.309 -3.259 -1.844; C -1.528 1.931 2.838; C -2.089 2.754 0.536; C -3.586 1.101 1.676; C -0.796 -2.193 -1.891; C -2.116 1.537 1.474; C 2.857 -0.735 -0.046; C 2.491 -0.169 -1.305; C 2.732 -0.165 1.255; C 1.903 1.102 -1.575; C 2.204 1.109 1.617; C 1.541 2.126 -0.652; C 1.677 2.129 0.768; C -0.382 -1.731 0.669; C -0.744 -0.707 1.592; C -1.389 -0.039 -0.501; C -0.788 -1.330 -0.640; C -1.382 0.349 0.875; H -1.438 -0.599 -3.256; H -0.687 -1.997 -4.054; H 0.328 -0.820 -3.173; H -2.987 -2.170 -1.987; H -2.319 -3.520 -1.036; H -2.233 -3.558 -2.821; H 0.181 -3.935 -0.984; H 1.306 -2.798 -1.774; H 0.276 -3.874 -2.757; H -0.469 2.215 2.748; H -1.603 1.105 3.562; H -2.083 2.787 3.253; H -1.059 3.098 0.362; H -2.662 3.583 0.980; H -2.543 2.523 -0.440; H -4.173 1.921 2.122; H -3.646 0.228 2.345; H -4.048 0.826 0.716; H 3.159 -1.783 -0.073; H 2.569 -0.841 -2.162; H 2.943 -0.840 2.086; H 1.580 1.264 -2.605; H 2.075 1.277 2.688; H 0.979 2.961 -1.074; H 1.218 2.976 1.281; H 0.140 -2.650 0.924; H -0.542 -0.726 2.661; H -1.795 0.554 -1.318"}}}, "run_times": ["r²SCAN single point on a molecule, to choose its spin, in VASP, 4 runs (49 atoms): 72 to 162 s each on 16 vCPUs (AMD EPYC, Intel Xeon).", "rev-vdW-DF2 relaxation of a molecule in VASP, 4 runs (49 atoms): 880 to 3,020 s each on 16 vCPUs (AMD EPYC, Intel Xeon).", "rev-vdW-DF2 relaxation of a crystal and its cell in VASP (196 atoms): 3,058 s on 16 vCPUs (AMD EPYC).", "single points on a crystal, up to r²SCAN+rVV10, in VASP (196 atoms): 1,588 s on 16 vCPUs (AMD EPYC).", "single points on a crystal, up to PBE0, in VASP (196 atoms): 10,799 s on 32 vCPUs (AMD EPYC).", "rev-vdW-DF2 single point on a molecule in its crystal's shape, in VASP (49 atoms): 132 s on 16 vCPUs (AMD EPYC).", "a search of a molecule's shapes, with the learned potential OrbMol-v2 (49 atoms): 353 s on 8 vCPUs (AMD EPYC).", "single points on a molecule, up to r²SCAN+rVV10, in VASP (49 atoms): 483 s on 16 vCPUs (AMD EPYC).", "single points on a molecule, up to PBE0, in VASP (49 atoms): 556 s on 16 vCPUs (Intel Xeon)."]}